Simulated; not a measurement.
{"formula": "Y3Co2In", "space_group": "P4/mmm", "property": "magnetic ground state among collinear orders", "method": {"name": "r²SCAN", "program": "dft", "known_error": "On metals of V to Ni other than oxides and halides in our tests, it told rightly whether a magnet has a net moment or is an antiferromagnet in 82 of 96, made strong magnets' net moments 14% too large on average, and gave moments to 13 of 22 that have no magnetic order. Its competing phases and elements may have used any of our builds. Put on one zero, their energies agreed within 0.13 meV per atom in nine of ten, but about one magnetic run in fifty ended in another state."}, "notes": ["The moments are spins alone, and a site's is that within a sphere whose radius is about 0.4 of its atom's shortest bond.", "A label such as Y1 counts that element's sites, in the structure's order.", "The polarisation is averaged over about 0.1 eV.", "Moments that are too large can reverse the polarisation's sign, as they do in iron.", "r²SCAN puts the magnetic metals Cr, Fe and Co too low in energy beside many of their compounds, so one that has been made can seem unstable, most of all where that element is among its competing phases.", "In our tests r²SCAN made most magnetic metals' net moments too large, a few by over half. A weak moment can be several times too large, and even a large one may not be real."], "caution": "Some of these results are doubtful; see the notes after them.", "structure": {"cell": {"a": 3.465, "c": 10.997}, "sites": [["Y", "1a", 0, 0, 0], ["Y", "2g", 0, 0, 0.3025], ["Co", "2h", 0.5, 0.5, 0.1587], ["In", "1d", 0.5, 0.5, 0.5]], "relaxed_in": "r²SCAN", "starting_structure": "a guess, made by putting other elements into a known structure and scaling its cell"}, "values": {"magnetic_order": "ferromagnetic", "kind_of_order_is_decided_in_this_method": true, "net_moment_μB_per_formula_unit": 1.24, "magnetisation_T": 0.11, "site_moments_μB": {"Y1": -0.29, "Y2": -0.19, "Co": 1.52}, "spin_polarisation_at_fermi_level_percent": 11, "list_of_orders": [{"order": "parallel spins", "energy_meV_per_magnetic_atom": 0}, {"order": "spins opposed in none of the Co–Co pairs at 3.48 Å, none at 4.91 Å and all at 7.46 Å", "energy_meV_per_magnetic_atom": 10.7}, {"order": "spins opposed in 1/5 of the Co–Co pairs at 3.48 Å, half at 4.91 Å and all at 7.46 Å", "energy_meV_per_magnetic_atom": 57}, {"order": "spins opposed in 1/5 of the Co–Co pairs at 3.48 Å, 3/8 at 4.91 Å and none at 7.46 Å", "energy_meV_per_magnetic_atom": 69}, {"order": "spins opposed in all of the Co–Co pairs at 3.48 Å, none at 4.91 Å and all at 7.46 Å", "energy_meV_per_magnetic_atom": 260}]}, "ground_state": {"method": "r²SCAN", "program": "dft", "energy_above_hull_meV_per_atom": 36}, "notes_on_the_results": {"notes": ["By their coarse meshes of k-points, the list's energies can be several meV off.", "The opposed moments on Y are too small to count in the order's name, and over 0.5 μB they would make it ferrimagnetic.", "This is the lowest state found from 19 collinear starts. The list's distances and energies, per Co, are from rougher runs with fewer k-points, on the structure relaxed from parallel spins. With the two compared states relaxed and with the full k-points, the best other state lies 10.3 meV per Co higher. The list leaves out further states, from +72 up."]}}